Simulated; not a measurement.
{"formula": "Cs2PuO2F4", "space_group": "C2/m", "property": "relaxed structure and formation energy", "method": {"name": "r²SCAN", "program": "dft", "known_error": "On compounds of Pa to Cm in our tests, with or without rVV10, it missed over 50 measured formation enthalpies by 0.07 to 0.08 eV per atom and 147 volumes by 2.2% on average."}, "notes": ["A learned potential took the relaxation's first steps, and DFT finished it. No distortion of lower symmetry was looked for, except any that an order of spins or orbitals brings, so the crystal may be unstable against one.", "The values with spin–orbit coupling rest on a further run, with no atom moved and the spins started along c. All the others leave it out. With Pa to Cm we haven't tested the coupling's effect on the formation energy against measurement, and it can differ much between functionals and between programs.", "The hull is built from a list of measured and predicted phases of these elements, in the same method. Most of those were relaxed by a learned potential and then loosely by DFT, which in a few left the potential's cell as it was.", "In our tests the cohesive energies of Th to Cm missed by up to 1 eV per atom.", "The density takes Pu's mass number as 244.", "The formation energy is relative to bcc Cs, distorted δ-Pu (not its usual form, antiferromagnetic in r²SCAN, unlike the real metal), O₂ molecules and F₂ molecules.", "Our list of phases has no other structure of this formula, so none was compared.", "A partly filled 5f shell has several states in r²SCAN, and a calculation can end in one that is up to 0.1 eV per atom above the lowest, with another gap and another ranking of the magnetic orders.", "The moments on plutonium are the spins alone, without the orbital moment, which opposes the spin and is usually as large or larger. The real moments on plutonium, and their order, may be quite different, or they may vanish.", "Plutonium has no stable isotope, so this crystal is radioactive.", "r²SCAN can choose the wrong magnetic order, or give one to a crystal that really has none."], "caution": "Some of these results are doubtful; see the notes after them.", "structure": {"cell": {"a": 11.014, "b": 6.705, "c": 4.931, "beta": 90.99}, "sites": [["Cs", "4i", 0.3391, 0, 0.7018], ["Pu", "2a", 0, 0, 0], ["O", "4i", 0.127, 0, 0.2253], ["F", "8j", 0.0916, 0.2423, 0.7823]], "relaxed_in": "r²SCAN", "before_relaxation": {"source": "a calculated one, made by putting other elements into a structure from the Materials Project or the Crystallography Open Database and relaxing it with the learned potential PET-OMat", "space_group": "C2/m", "cell": {"a": 11.272, "b": 6.665, "c": 5.196, "beta": 90.15}, "sites": [["Cs", "4i", 0.337, 0, 0.6941], ["Pu", "2a", 0, 0, 0], ["O", "4i", 0.1249, 0, 0.2198], ["F", "8j", 0.0885, 0.24, 0.785]]}}, "values": {"formation_energy_eV_per_atom": -3.109, "energy_above_hull_meV_per_atom": 0, "cohesive_energy_eV_per_atom": 4.64, "band_gap_eV": 1.66, "gap_is_direct": false, "least_direct_gap_eV": 1.69, "density_g_per_cm3": 5.64, "volume_Å3_per_atom": 20.23, "magnetic_order": "ferromagnetic", "kind_of_order_is_decided_in_this_method": false, "net_moment_μB_per_formula_unit": 2.0, "formation_energy_with_spin_orbit_eV_per_atom": -3.148, "band_gap_with_spin_orbit_eV": 1.6, "dimensions_of_bonding": 3, "is_polar": false, "nearest_neighbours_Å": {"Pu–O": 1.77, "Pu–F": 2.2, "Cs–F": 3.05}, "neighbours": {"Cs": "8 F at 3.05 to 3.29 Å and 4 O (1 at 3.29, 2 at 3.39 and 1 at 3.51 Å) [distorted CsF₈O₄ anticuboctahedron]", "Pu": "2 O at 1.77 Å (180° apart) and 4 F at 2.20 Å [PuO₂F₄ octahedron, uneven bonds, angles 85 to 95°]", "O": "1 Pu at 1.77 Å and 4 Cs (1 at 3.29, 2 at 3.39 and 1 at 3.51 Å)", "F": "1 Pu at 2.20 Å and 4 Cs at 3.05 to 3.29 Å"}, "lowest_mixture_of_other_formulas": [{"formula": "Cs3PuF7", "space_group": "Cm", "share_of_atoms": 0.647, "formation_energy_eV_per_atom": -3.447, "structure_is_by_analogy": true}, {"formula": "CsPuO4", "space_group": "P2_1/c", "share_of_atoms": 0.235, "formation_energy_eV_per_atom": -2.418, "structure_is_by_analogy": true}, {"formula": "CsPu2O4F5", "space_group": "Cmcm", "share_of_atoms": 0.078, "formation_energy_eV_per_atom": -3.118, "structure_is_by_analogy": true}, {"formula": "O2", "space_group": "C2/m", "share_of_atoms": 0.039, "formation_energy_eV_per_atom": -0.028, "structure_is_from": "the Materials Project"}], "energy_above_that_mixture_meV_per_atom": -64}, "notes_on_the_results": {"notes": ["The lowest orders that were compared lie within 1 meV per magnetic atom of each other, so in this method the crystal would order only below about 10 K, if at all, unless other pairs of spins couple more strongly.", "The magnetic order is undecided, since the lowest states are too close to rank with confidence.", "The band gap is indirect, from the zone-boundary point k = (1, 0, −0.5) to the zone-boundary point k = (0.5, 0.5, 0). Both edges of the gap belong to the majority spin. The least direct gap within one spin lies at the zone-boundary point k = (0.5, 0.5, −0.5). r²SCAN puts the filled 5f levels of plutonium too high and the empty ones too low, so the real gap may be much wider than r²SCAN's, as it was by 1.5 to 2 eV in our tests of three dioxides. Here k is in the reciprocal axes of the conventional cell."]}, "run_times": {"relaxation_and_ground_state": ["The learned potential PET-OMat, first guess at the structure, which DFT may not use (9 atoms): 7 s on 4 vCPUs (AMD EPYC).", "r²SCAN single point, 9 runs: from 8 s (9 atoms, 32 k-points, light settings) to 72 s (18 atoms, 24 k-points, spin-polarised, light settings) on 4 vCPUs (Intel Xeon), summing to 6.0 min.", "r²SCAN single point, 13 runs (spin-polarised): from 12 s (18 atoms, 24 k-points, light settings) to 59 s (36 atoms, 12 k-points, light settings) on 16 vCPUs, summing to 5.9 min.", "r²SCAN relaxation (9 atoms, 48 k-points, spin-polarised, 9 steps): 39 s on 16 vCPUs (Intel Xeon).", "r²SCAN single point with band energies, 2 runs (9 atoms, 240 k-points, spin-polarised): 30 s (bands at 106 k-points) and 32 s (bands at 44 k-points) on 16 vCPUs.", "r²SCAN single point with band energies (9 atoms, 32 k-points, bands at 19 k-points, spin-polarised): 38 s on 4 vCPUs (Intel Xeon).", "r²SCAN+SOC single point with band energies (9 atoms, 32 k-points, bands at 19 k-points): 59 s on 16 vCPUs (Intel Xeon).", "Together these used 2.7 vCPU-hours."]}}